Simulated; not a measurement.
{"material": "amorphous SiO₂/largely crystalline HfO₂ with an oxide layer of 75% Sr and 25% Ca", "family": "dipole layers between amorphous silica and largely crystalline hafnia", "design": {"dopant": "Sr", "codopant": "Ca", "share": 25}, "added_cations_1e14_per_cm2": {"Ca": 1.81, "Sr": 5.44}, "method": "Learned potentials made this structure. NEP89 quenched the two films, and PET-MAD relaxed them, and then, with every mass set to 25 u, melted the middle of the stack at 5000 K, held it at 3200 K for 4.5 ps, cooled it to 1400 K in 9 ps and then to 100 K, and relaxed it. r²SCAN at 500 eV (PAW, Γ point, dipole correction) then relaxed it for up to 12 steps, towards 0.12 eV/Å. Atoms tagged 0 stayed where the potentials put them, and those tagged 2 moved as one body. The undoped stacks' and crystalline oxides' values were calculated beforehand in the DFT code, with the same PAW files. A threshold shift is the vacuum step of a blank, which is the same stack with a layer of HfO₂, less this stack's.", "check_against_measurements": "This method missed its check: for six elements, differences between mean shifts were 0.32 V off, where 0.25 was allowed and predicting no change gives 0.44. That supports a large change's direction, and not its size. The other quantities are unchecked. No measured shift was compared for Ca. Measured with Sr alone, in other stacks: the most negative of five caps of unknown dose (Kirsch et al., Applied Physics Letters, 2008), whose shifts were 0.25 to 0.6 V in size (Sivasubramani et al., VLSI Symposium 2007).", "limits": "There is no silicon channel, gate metal or fixed charge, and the layer was put at the interface by hand. The potentials have no explicit long-range electrostatics. PET-MAD's energies favour large dipoles more than r²SCAN's do, so it probably exaggerates differences between layers. The slab's free faces can set its gap. The melt's height is fixed by an assumed volume for each oxide, which the added thickness mostly repeats.", "note": "This is one small glass. Its step scatters from glass to glass by 0.6 to 1.2 V, depending on the layer, so only the mean of many is a prediction. A state's shares are as the DFT code divides it among the atoms, and another division would give other shares.", "zero_of_the_shifts": "The blank only adds HfO₂ to HfO₂, which should shift nothing, yet its vacuum step lies 0.26 ± 0.05 V from that of the stack with no layer, for an unknown cause. So the zero of these shifts is unsure by about that much, and those from the blank were mostly more negative than the measured ones.", "threshold_shift_of_all_cells_V": {"mean": -1.085, "standard_error": 0.088, "cells": 127, "mean_from_the_stack_with_no_layer": -0.816}, "r2SCAN": {"vacuum_step_hafnia_less_silica_eV": -0.271, "slab_gap_eV": 4.229, "highest_filled_state_shares": {"O": 0.93, "Si": 0.0, "Hf": 0.05, "Sr": 0.02, "Ca": 0.0}, "lowest_empty_state_shares": {"O": 0.69, "Si": 0.22, "Hf": 0.01, "Sr": 0.04, "Ca": 0.03}, "threshold_shift_V": -1.08, "largest_force_left_eV_per_angstrom": 0.231, "dopants": {"Ca": {"effective_coordination_number": 4.59, "oxygen_bond_angstrom": 2.297, "share_of_its_oxygens_on_Si": 0.8, "share_of_its_oxygens_on_Hf": 0.2}, "Sr": {"effective_coordination_number": 5.43, "oxygen_bond_angstrom": 2.529, "share_of_its_oxygens_on_Si": 0.58, "share_of_its_oxygens_on_Hf": 0.5}}, "Si_O_Si_bridges": 42, "oxygens_on_one_Si": 12, "O_O_bonds": 0}, "structure_from_the_learned_potentials": {"cell_angstrom": [10.5, 10.5, 29.0], "elements": "O O O O Si O O Si O Si O Si O O O O O Si Si O O Si Si Si O Si O O O Si O O O Si Si O O O Si O Si O O Si O Si O O Si O O O O O Si O O O O O O Si O Si Si O O O Si O O Si O O Hf O O O O O Hf O Hf Hf O O O Hf Hf O Hf Hf O O Hf Hf O O O O O O O O O Hf O O Hf Hf O O O O O O O Hf O O O Hf Hf Hf O Hf Hf O O O Hf O O O Hf O O O Hf O Hf O Hf O Sr Sr O O Ca O Sr O O Sr Sr Ca O Sr O O", "tags": "1110101011001110101010100111111101010000011100000000000110011100111100011122121222121121222221111111221212212122121121211121112222122112211121221111111111111111", "positions_angstrom": [[3.784, 5.408, 11.968], [7.787, 8.045, 9.96], [7.412, 3.251, 12.26], [5.884, 2.443, 5.627], [0.76, 1.781, 11.76], [0.564, 1.267, 5.542], [8.0, 0.695, 12.242], [8.22, 1.629, 8.427], [9.01, 5.954, 9.257], [4.303, 5.112, 10.467], [4.979, 0.571, 7.393], [3.121, 4.092, 7.81], [5.12, 6.513, 10.101], [0.226, 8.13, 10.034], [2.622, 3.566, 17.724], [8.508, 2.124, 5.388], [8.027, 6.117, 13.982], [9.2, 8.319, 6.005], [1.525, 7.741, 9.059], [8.0, 7.351, 5.399], [5.677, 1.08, 9.882], [5.835, 0.018, 8.646], [6.779, 6.806, 14.799], [1.862, 1.843, 8.905], [3.276, 1.653, 5.759], [4.445, 7.728, 9.2], [8.438, 2.017, 9.971], [4.432, 1.7, 12.052], [10.074, 6.023, 11.613], [10.316, 6.436, 10.119], [2.672, 5.58, 14.339], [1.149, 6.139, 9.209], [7.012, 6.582, 7.676], [4.057, 5.216, 13.604], [3.934, 6.487, 6.297], [2.953, 8.115, 9.752], [9.583, 1.3, 7.624], [5.411, 6.386, 5.603], [4.66, 1.943, 6.577], [0.157, 7.94, 5.355], [6.974, 6.236, 6.074], [0.623, 0.252, 12.276], [3.25, 1.947, 9.742], [8.379, 2.14, 11.632], [1.915, 0.639, 7.813], [9.534, 1.0, 6.021], [1.792, 3.168, 7.942], [2.84, 7.321, 5.438], [8.152, 7.243, 8.636], [7.395, 0.229, 8.239], [2.162, 9.77, 5.552], [4.149, 7.168, 7.739], [7.429, 4.682, 5.756], [3.195, 5.057, 6.522], [1.643, 8.293, 5.935], [6.705, 8.393, 14.77], [3.313, 4.883, 9.221], [9.048, 9.944, 5.754], [7.467, 2.858, 7.669], [3.805, 6.258, 16.683], [5.164, 3.714, 10.502], [3.418, 2.215, 13.275], [4.41, 3.12, 7.666], [1.981, 0.748, 6.168], [4.646, 2.143, 10.506], [9.911, 2.599, 12.064], [5.352, 9.055, 9.096], [3.583, 1.17, 14.449], [7.337, 3.072, 6.061], [9.196, 7.953, 7.608], [1.437, 8.235, 7.532], [0.579, 9.884, 13.72], [5.556, 0.619, 17.773], [1.765, 6.055, 18.453], [2.181, 0.486, 23.217], [0.429, 6.885, 23.641], [7.398, 3.269, 20.03], [2.185, 9.733, 21.632], [9.102, 8.59, 17.732], [5.682, 9.74, 21.629], [9.18, 0.488, 23.215], [5.682, 7.214, 21.83], [7.524, 7.273, 18.149], [5.681, 0.49, 23.213], [5.655, 3.229, 17.94], [2.004, 2.503, 12.519], [5.681, 1.964, 21.823], [9.173, 10.047, 19.392], [7.432, 8.327, 22.113], [7.432, 4.445, 23.586], [5.681, 5.74, 23.218], [0.433, 3.073, 22.115], [3.933, 4.444, 23.589], [8.785, 3.386, 17.837], [2.022, 5.255, 16.28], [7.361, 1.852, 17.819], [7.153, 5.732, 19.341], [3.917, 3.189, 19.986], [7.466, 1.89, 15.822], [0.428, 8.516, 19.874], [0.431, 4.443, 23.586], [9.182, 7.208, 21.82], [0.455, 0.266, 15.088], [7.434, 6.887, 23.64], [7.099, 6.322, 16.383], [7.432, 3.077, 22.112], [2.181, 7.206, 21.827], [9.741, 8.968, 13.491], [3.93, 8.325, 22.117], [9.032, 4.458, 19.464], [7.432, 9.695, 23.588], [0.43, 9.692, 23.583], [5.652, 8.228, 18.096], [2.182, 1.956, 21.825], [0.759, 6.851, 16.155], [7.492, 8.529, 19.906], [3.929, 6.886, 23.645], [5.687, 4.416, 19.544], [9.183, 1.959, 21.825], [0.431, 3.694, 19.86], [3.954, 0.585, 19.786], [2.307, 4.468, 19.508], [3.931, 3.076, 22.114], [3.811, 7.284, 18.295], [0.445, 0.56, 19.49], [2.159, 10.031, 19.448], [2.181, 5.736, 23.218], [5.681, 4.492, 21.631], [3.931, 1.636, 23.641], [3.933, 9.694, 23.59], [4.022, 1.905, 18.261], [7.43, 1.637, 23.638], [9.179, 9.736, 21.63], [2.527, 0.735, 17.646], [5.692, 9.852, 19.476], [9.182, 4.486, 21.629], [0.431, 1.634, 23.644], [9.443, 6.152, 18.47], [0.382, 7.515, 18.009], [2.238, 8.637, 17.865], [9.181, 5.739, 23.212], [8.973, 0.62, 17.667], [0.432, 8.322, 22.112], [2.184, 4.485, 21.634], [0.466, 1.993, 17.163], [6.259, 1.59, 13.81], [1.849, 8.916, 13.866], [7.37, 0.557, 19.599], [9.028, 9.394, 11.347], [0.532, 4.057, 15.812], [0.518, 6.822, 13.688], [5.43, 5.976, 14.063], [3.88, 8.584, 20.004], [8.641, 4.284, 15.562], [8.526, 9.899, 15.502], [2.696, 9.978, 15.666], [0.813, 1.693, 10.114], [7.606, 5.583, 11.684], [4.104, 5.717, 19.535], [4.22, 3.578, 13.769]]}, "structure_after_r2SCAN": {"cell_angstrom": [10.5, 10.5, 29.0], "elements": "O O O O Si O O Si O Si O Si O O O O O Si Si O O Si Si Si O Si O O O Si O O O Si Si O O O Si O Si O O Si O Si O O Si O O O O O Si O O O O O O Si O Si Si O O O Si O O Si O O Hf O O O O O Hf O Hf Hf O O O Hf Hf O Hf Hf O O Hf Hf O O O O O O O O O Hf O O Hf Hf O O O O O O O Hf O O O Hf Hf Hf O Hf Hf O O O Hf O O O Hf O O O Hf O Hf O Hf O Sr Sr O O Ca O Sr O O Sr Sr Ca O Sr O O", "tags": "1110101011001110101010100111111101010000011100000000000110011100111100011122121222121121222221111111221212212122121121211121112222122112211121221111111111111111", "positions_angstrom": [[3.635, 5.135, 11.835], [7.729, 7.982, 9.942], [7.439, 3.001, 12.315], [5.884, 2.443, 5.627], [0.753, 1.537, 11.714], [0.564, 1.267, 5.542], [7.887, 0.365, 11.954], [8.22, 1.629, 8.427], [8.968, 5.872, 9.092], [4.324, 5.055, 10.416], [4.979, 0.571, 7.393], [3.121, 4.092, 7.81], [5.131, 6.471, 10.11], [0.267, 7.746, 10.042], [2.31, 3.015, 17.169], [8.508, 2.124, 5.388], [7.811, 5.932, 13.371], [9.2, 8.319, 6.005], [1.539, 7.557, 8.984], [8.0, 7.351, 5.399], [5.672, 1.059, 9.882], [5.835, 0.018, 8.646], [6.62, 6.629, 14.243], [1.862, 1.843, 8.905], [3.276, 1.653, 5.759], [4.449, 7.689, 9.216], [8.421, 2.05, 9.964], [4.501, 1.697, 12.054], [10.247, 5.282, 11.216], [10.392, 6.05, 9.863], [2.345, 5.425, 13.965], [1.146, 5.958, 8.804], [7.012, 6.582, 7.676], [3.826, 5.049, 13.483], [3.934, 6.487, 6.297], [2.92, 7.946, 9.759], [9.583, 1.3, 7.624], [5.411, 6.386, 5.603], [4.66, 1.943, 6.577], [0.157, 7.94, 5.355], [6.974, 6.236, 6.074], [0.683, -0.065, 11.95], [3.248, 1.96, 9.76], [8.318, 1.87, 11.638], [1.915, 0.639, 7.813], [9.534, 1.0, 6.021], [1.792, 3.168, 7.942], [2.84, 7.321, 5.438], [8.152, 7.243, 8.636], [7.395, 0.229, 8.239], [2.162, 9.77, 5.552], [4.149, 7.168, 7.739], [7.429, 4.682, 5.756], [3.195, 5.057, 6.522], [1.643, 8.293, 5.935], [6.503, 8.24, 14.143], [3.331, 4.884, 9.189], [9.048, 9.944, 5.754], [7.467, 2.858, 7.669], [3.571, 5.583, 16.209], [5.251, 3.69, 10.405], [3.424, 2.03, 13.283], [4.41, 3.12, 7.666], [1.981, 0.748, 6.168], [4.662, 2.138, 10.508], [9.86, 2.185, 12.161], [5.307, 9.059, 9.106], [3.576, 0.83, 14.31], [7.337, 3.072, 6.061], [9.196, 7.953, 7.608], [1.437, 8.235, 7.532], [0.599, 9.497, 13.34], [5.205, 0.015, 17.168], [1.467, 5.495, 17.913], [1.874, -0.11, 22.65], [0.122, 6.289, 23.074], [7.099, 2.686, 19.459], [1.878, 9.137, 21.066], [8.865, 8.111, 17.253], [5.375, 9.144, 21.062], [8.873, -0.108, 22.648], [5.374, 6.618, 21.263], [7.286, 6.762, 17.668], [5.374, -0.106, 22.646], [5.361, 2.642, 17.375], [1.987, 2.198, 12.513], [5.374, 1.368, 21.256], [8.905, 9.531, 18.889], [7.125, 7.731, 21.546], [7.125, 3.849, 23.019], [5.374, 5.144, 22.651], [0.126, 2.477, 21.548], [3.626, 3.848, 23.022], [8.387, 2.908, 17.155], [1.682, 4.739, 15.794], [7.049, 1.266, 17.208], [6.816, 5.124, 18.668], [3.608, 2.602, 19.415], [7.182, 1.088, 15.243], [0.169, 7.969, 19.353], [0.124, 3.847, 23.019], [8.875, 6.612, 21.253], [0.423, -0.149, 14.706], [7.127, 6.291, 23.073], [7.0, 6.156, 15.782], [7.125, 2.481, 21.545], [1.874, 6.61, 21.26], [9.737, 8.635, 13.07], [3.623, 7.729, 21.55], [8.699, 3.869, 18.851], [7.125, 9.099, 23.021], [0.123, 9.096, 23.016], [5.355, 7.655, 17.558], [1.874, 1.36, 21.258], [0.395, 6.345, 15.672], [7.187, 7.972, 19.373], [3.622, 6.29, 23.078], [5.378, 3.824, 18.984], [8.876, 1.363, 21.258], [0.106, 3.128, 19.23], [3.684, 0.02, 19.241], [2.007, 3.895, 18.958], [3.624, 2.48, 21.548], [3.536, 6.689, 17.768], [0.169, 0.008, 19.05], [1.874, 9.468, 18.933], [1.874, 5.14, 22.651], [5.374, 3.896, 21.064], [3.624, 1.04, 23.074], [3.626, 9.098, 23.023], [3.724, 1.345, 17.698], [7.123, 1.041, 23.071], [8.872, 9.14, 21.063], [2.174, 0.208, 17.19], [5.375, 9.283, 18.911], [8.875, 3.89, 21.062], [0.124, 1.038, 23.077], [9.159, 5.661, 18.069], [0.097, 6.974, 17.526], [1.983, 8.078, 17.322], [8.874, 5.143, 22.645], [8.776, 0.171, 17.2], [0.125, 7.726, 21.545], [1.877, 3.889, 21.067], [0.199, 1.567, 16.686], [5.937, 0.053, 13.477], [1.844, 8.512, 13.47], [7.042, -0.016, 18.983], [9.132, 9.273, 11.036], [0.236, 3.565, 15.21], [0.28, 6.44, 13.267], [5.181, 5.878, 13.782], [3.574, 8.003, 19.452], [8.271, 3.635, 14.719], [8.561, 9.409, 15.121], [2.576, 9.476, 15.359], [0.783, 1.674, 10.073], [7.633, 5.096, 11.192], [3.794, 5.131, 19.016], [3.942, 3.453, 13.883]]}, "run_times": ["melt and quench of 2 cells with the learned potential PET-MAD, 64 runs (160 atoms): 2,532 to 5,174 s each on 4 vCPUs (AMD EPYC, Intel Xeon).", "r²SCAN relaxation, 127 runs (160 atoms): 103 to 1,049 s each on 16 vCPUs (AMD EPYC, Intel Xeon).", "HSE06 single point, 4 runs (160 atoms): 415 to 643 s each on 16 vCPUs (AMD EPYC)."]}